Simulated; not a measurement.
{"fragment": "Mo(PhMe)2", "formula": "MoC14H16", "covered_by": "O*, 16 in the cell, or 9.1 a nm²", "abbreviations": {"PhMe": "toluene, C7H8"}, "face": "Mo(110)", "about": "Part of a network of reactions for the thermal atomic layer deposition of Mo on itself. The slab was cut from the crystal at rev-vdW-DF2's lattice (a = 3.149 Å), and is 6.7 Å thick, with its lowest 50% of atoms held. In rev-vdW-DF2's tests of this slab with Cl, CO and an adatom, a finer k-mesh than the energies' moved an energy of adsorption by up to 0.03 eV (1.5%), a wider cell (where the site was the same) by 0.02 eV (0.8%), and more held layers by 0.02 eV (0.9%), where the percentages are of those energies' mean size. ", "method": "Plane-wave PAW DFT in our DFT code. rev-vdW-DF2 made the structures and vibrations, from starts that learned potentials proposed, and r²SCAN+rVV10, optB88-vdW and RPBE are single points on those structures. optB88-vdW is close kin to rev-vdW-DF2, so their agreement shows little. RPBE has no dispersion, so it binds large fragments too weakly, to the slab and to each other. A star marks what is adsorbed. Energies are electronic, with no zero-point energy unless they say so. PET-MAD ran with D3 dispersion. The slab is Mo100, with its lowest 50 atoms held, in a cell of 1.75 nm² by 27.5 Å, with a dipole correction. Its k-mesh is 2×2 shifted for structures and 3×3 for energies, which are extrapolated from a Gaussian smearing of 0.2 eV. Each energy had a search for lower electronic states. rev-vdW-DF2's also tested for a magnet, and the other methods have spin only where it found one. In a bond or a structure the slab's atoms are marked (s) and the layer's (l), and z is from the slab's highest atom under the layer alone. Atoms count as bonded within 1.22 times the sum of their covalent radii plus 0.1 Å, and hollows of different stacking aren't told apart. Wavenumbers are with the slab held still, so by the reduced mass the stretch of a bond to one of its atoms is too low, by up to about half where that atom is much the lighter. The layer is held still too, so the stretch of a heavy atom's bond to one of its light atoms can be several times too low. The layer's copies are spectators, and whatever the equation names is added to them. Every structure has that same count, which stay whole on the slab but are arranged anew, and its energy is taken against the layer alone, as its own search arranged it, which needn't be the lowest way. What is added can squeeze the spectators into the rest of a small cell, which can cost more than on a wide face at this coverage. Only a metal atom that is added, bare or in a complex, may bond to spectators, and not if one of its ligands is their like. Any other bond to one counts as another species, and so as another step. Whether such a layer would form, or last at a process's temperature, isn't tested here.", "the_layer_alone_in_rev-vdW-DF2": {"copies_by_their_bonds": {"O to 3 Mo": 15, "O to 4 Mo": 1}}, "known_errors": ["Against 9 binding energies of H, O and small molecules on Ru, Rh and Ir, derived from measurements, the mean absolute error was 0.33 eV (29% of the mean size) in rev-vdW-DF2, 0.49 (43%) in r²SCAN+rVV10, 0.33 (29%) in optB88-vdW and 0.29 (25%) in RPBE. In rev-vdW-DF2, all of them were too strong. RPBE's error is mostly that of NH₃ and two alkanes, which it binds too weakly or not at all. In rev-vdW-DF2, 7 differences between them of over 0.2 eV (0.61 on average) were 25% off, and 100% had the right sign. So rev-vdW-DF2 missed our pass mark (0.2 eV and 25%, with differences under 50% off and 85% right in sign). Trends between faces are barely tested. No measured case had a halogen, a precursor or a large ligand, or was on Mo or a compound.", "In all 26 whole reactions that were checked against tabulated enthalpies (of metal halides, carbonyls and RuO₄), all four methods put the way from the gaseous precursor to the film too far uphill, by a mean 1.6 to 1.9 eV a molecule (47% to 57% of the mean size). Their spread doesn't show this error, and how it's shared among the steps is unknown.", "That check is of clean faces. Among spectators only two values were checked, water's binding among O on Ru and CO's barrier to burning among O on Rh (with 0.44 of a layer, against the measured 0.5), and the mean absolute error was 0.18 eV (20% of the mean size) in rev-vdW-DF2, 0.33 (37%) in r²SCAN+rVV10, 0.18 (21%) in optB88-vdW and 0.27 (30%) in RPBE. These are too few for a pass.", "A lower arrangement may exist. A fragment that is no step's reactant has seldom had such a start.", "Of 161 random states and tops on covered faces, a search twice as long from another seed found one lower by over 0.1 eV for 29 (18%), by 1.12 eV at most, and only a higher one for 25. It found one for 1 of the 2 that had none.", "In 14 random cases with no spin in the narrower cells, VASP's r²SCAN+rVV10 gave the saddles' heights over their two ends within 0.008 eV of this program's on average (1.0% of their mean size), and 0.04 eV at worst."], "search": "The learned potential PET-MAD relaxed 56 starts, and then 32 changes to the lowest. The starts brought the free molecule down onto the layer or into a hole in it, or took its poses from the clean face, so a lower form may lie behind a barrier. Another learned potential relaxed the lowest again. DFT relaxed 5 of the proposed structures.", "reaction": "Mo(PhMe)2(g) → Mo(PhMe)2*", "its_energy_eV": {"covered": {"rev-vdW-DF2": -1.63, "r²SCAN+rVV10": -1.87, "optB88-vdW": -1.9, "RPBE": -0.43, "range": "1.47 eV, 101% of their mean size (0.27 eV without RPBE)", "signs": "agree"}, "clean": {"rev-vdW-DF2": -2.06, "r²SCAN+rVV10": -2.34, "optB88-vdW": -1.94, "RPBE": 0.04}}, "rise_from_the_clean_face_eV": {"rev-vdW-DF2": 0.43, "r²SCAN+rVV10": 0.47, "optB88-vdW": 0.04, "RPBE": -0.47, "range": "0.94 eV, 267% of their mean size (0.43 eV without RPBE)", "signs": "differ, but only by RPBE's"}, "in_rev-vdW-DF2": {"bonded": "no bond to the slab", "bonded_on_the_clean_face": "C to 1 Mo (×3); C to 3 Mo; C to 2 Mo", "bonds_to_the_slab_Å": "none, and the nearest contact is 2.83 Å", "own_bonds_Å": {"Mo1–C6": 2.3, "C2–C6": 1.5, "Mo1–C7": 2.28, "C6–C7": 1.43, "Mo1–C9": 2.28, "C7–C9": 1.42, "Mo1–C11": 2.28, "C9–C11": 1.42, "Mo1–C13": 2.28, "C11–C13": 1.42, "Mo1–C15": 2.26, "C6–C15": 1.43, "C13–C15": 1.42, "Mo1–C21": 2.3, "C17–C21": 1.5, "Mo1–C22": 2.28, "C21–C22": 1.43, "Mo1–C24": 2.29, "C22–C24": 1.42, "Mo1–C26": 2.28, "C24–C26": 1.42, "Mo1–C28": 2.28, "C26–C28": 1.42, "Mo1–C30": 2.28, "C21–C30": 1.43, "C28–C30": 1.42}, "bader_charge_e": 0.68, "bader_charges_e": {"Mo1": 1.17, "C2": 0.04, "C6": -0.08, "C7": -0.13, "C9": -0.12, "C11": -0.11, "C13": -0.1, "C15": -0.11, "C17": 0.04, "C21": -0.09, "C22": -0.12, "C24": -0.11, "C26": -0.12, "C28": -0.12, "C30": -0.13}, "work_function_eV": {"the_layer_alone": 5.62, "with_it": 3.77}, "moment_of_the_cell_μB": 0.74, "wavenumbers_cm-1": "27 37 44 50 58 63 68 107 113 162 172 193 218 299 307 321 337 357 367 385 395 421 431 456 479 511 533 600 620 620 636 766 771 776 782 819 834 842 859 864 886 904 915 959 962 977 978 993 997 1010 1016 1043 1050 1118 1118 1126 1137 1189 1193 1273 1285 1352 1363 1369 1375 1379 1384 1421 1425 1427 1429 1432 1443 1448 1477 1485 1506 2937 2943 2994 2998 3016 3017 3029 3079 3081 3083 3092 3095 3097 3106 3107 3131", "to_the_nearest_spectators_Å": ["H23–O(l) 2.19", "H23–O(l) 2.43", "H23–O(l) 2.77"], "structure_Å": "Mo1 0.00 0.00 5.05; C2 2.57 -2.06 3.95; H3 1.94 -2.48 3.15; H4 2.57 -2.76 4.80; H5 3.60 -1.98 3.56; C6 2.08 -0.70 4.37; C7 2.16 -0.26 5.72; H8 2.54 -0.94 6.49; C9 1.73 1.05 6.09; H10 1.78 1.36 7.14; C11 1.21 1.93 5.11; H12 0.85 2.92 5.40; C13 1.12 1.51 3.76; H14 0.69 2.17 3.00; C15 1.54 0.20 3.40; H16 1.42 -0.14 2.37; C17 -0.78 -3.31 4.32; H18 -0.04 -3.76 4.99; H19 -0.36 -3.25 3.31; H20 -1.66 -3.97 4.27; C21 -1.20 -1.95 4.82; C22 -1.71 -0.98 3.90; H23 -1.72 -1.22 2.84; C24 -2.15 0.29 4.34; H25 -2.51 1.01 3.60; C26 -2.09 0.63 5.72; H27 -2.40 1.62 6.06; C28 -1.59 -0.33 6.65; H29 -1.51 -0.07 7.71; C30 -1.15 -1.60 6.20; H31 -0.73 -2.32 6.92; O(l) -3.01 -1.65 1.12; O(l) -0.17 -1.75 1.05; O(l) -1.13 0.85 1.09"}, "notes": ["Mo(PhMe)2* is bound differently on the clean face (C to 1 Mo (×3); C to 3 Mo; C to 2 Mo), so the two faces' values are of unlike states."], "doubts": ["Some of these results are doubtful; see the notes after them."], "notes_on_the_results": {"doubts": ["Mo(PhMe)2* has no bond to the surface, but a Bader charge of +0.68 e in rev-vdW-DF2. The energy of such a transfer of charge depends on the cell's area, and these functionals tend to overstate it."]}, "run_times": ["a search for a fragment's layers with the learned potential PET-MAD (137 atoms): 3,365 s on 16 vCPUs (AMD EPYC).", "anneals by molecular dynamics, and relaxations with a learned potential, and not DFT (116 atoms): 121 s on one shared H100.", "relaxations with a learned potential, and not DFT, 2 runs (116 to 147 atoms): 2 to 3 s each on one shared H100.", "rev-vdW-DF2 relaxation of a slab in our DFT code, 9 runs (116 to 147 atoms): 97 to 3,821 s each on 16 vCPUs (AMD EPYC, Intel Xeon).", "rev-vdW-DF2 single point on a slab in our DFT code, with a search for lower electronic states, 2 runs (116 atoms): 69 to 389 s each on 16 vCPUs (AMD EPYC).", "a search for a fragment's poses with the learned potential PET-MAD (131 atoms): 1,387 s on 16 vCPUs (AMD EPYC).", "a search for a fragment's poses among spectators with the learned potential PET-MAD (147 atoms): 505 s on 16 vCPUs (Intel Xeon).", "a run of our DFT code that needed more memory (116 atoms): 295 s on 16 vCPUs (AMD EPYC).", "rev-vdW-DF2 single point on a slab in our DFT code, with a search for lower electronic states, 2 runs (116 to 147 atoms): 346 to 537 s each on 32 vCPUs (AMD EPYC, Intel Xeon).", "r²SCAN+rVV10 single point on a slab in our DFT code, with a search for lower electronic states (116 atoms): 479 s on 16 vCPUs (AMD EPYC).", "optB88-vdW single point on a slab in our DFT code, with a search for lower electronic states (116 atoms): 127 s on 16 vCPUs (AMD EPYC).", "RPBE single point on a slab in our DFT code, with a search for lower electronic states (116 atoms): 114 s on 16 vCPUs (AMD EPYC).", "rev-vdW-DF2 force constants of an adsorbate by finite differences in our DFT code, 6 runs (147 atoms): 2,384 to 10,441 s each on 16 vCPUs (AMD EPYC, Intel Xeon).", "r²SCAN+rVV10 single point on a slab in our DFT code, with a search for lower electronic states (147 atoms): 637 s on 32 vCPUs (Intel Xeon).", "optB88-vdW single point on a slab in our DFT code, with a search for lower electronic states (147 atoms): 465 s on 32 vCPUs (AMD EPYC).", "RPBE single point on a slab in our DFT code, with a search for lower electronic states (147 atoms): 573 s on 32 vCPUs (Intel Xeon)."]}